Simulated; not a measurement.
{"formula": "CuCl2", "space_group": "C2/m", "property": "relaxed structure and ground state", "method": {"name": "vdW-DF2", "program": "VASP 6.6.1", "in_general": "The crystal is relaxed with density functional theory in VASP, a plane-wave PAW code, using vdW-DF2, a nonlocal van der Waals functional, with spin. DFT starts from a learned potential's guess (PET-MAD or PET-OMat) where that lies near the starting structure, and from the starting structure too where the guess goes far. A few collinear magnetic orders are tried wherever a moment survives, and the relaxation keeps the starting symmetry unless such an order lowers it. All this is at 0 K, for perfectly ordered crystals, without zero-point energy, spin–orbit coupling or a Hubbard U. VASP gives the energies, forces and stresses, and our own optimiser moves the atoms and the cell, with the stress corrected for the finite cutoff."}, "values": {"volume_Å3_per_atom": 24.34, "density_g_per_cm3": 3.06, "formation_energy_eV_per_atom": -0.768, "band_gap_eV": 0.55, "least_direct_gap_eV": 0.57, "magnetic_order": "antiferromagnetic", "net_spin_moment_μB_per_formula_unit": 0.0, "largest_atomic_spin_moment_μB": 0.47}, "structure": {"cell": {"a": 7.452, "b": 3.406, "c": 6.954, "beta": 124.14}, "sites": [["Cu", "2a", 0, 0, 0], ["Cl", "4i", 0.2651, 0, 0.7564]], "relaxed_in": "vdW-DF2", "starting_structure": "a measured one from the Crystallography Open Database", "before_relaxation": {"space_group": "C2/m", "cell": {"a": 6.904, "b": 3.299, "c": 6.635, "beta": 119.5}, "sites": [["Cu", "2a", 0, 0, 0], ["Cl", "4i", 0.2754, 0, 0.7706]]}}, "measured": ["Measured at an unlisted temperature: a = 6.904 Å, b = 3.299 Å, c = 6.635 Å and β = 119.50° (Burns and Hawthorne, American Mineralogist 78, 187, 1993; COD 9001506). The relaxed volume is 11.1% larger. In the measured cell, the relaxed fractional coordinates put every atom within 0.09 Å of its measured place."], "notes_on_the_results": {"notes": ["Relaxed CuCl₂: space group C2/m, 3 atoms in the primitive cell, 24.34 Å³ per atom, 3.06 g/cm³", "Neighbours: Cu has 4 Cl at 2.35 Å [CuCl₄ square, angles 87 to 93°]. Cl has 2 Cu at 2.35 Å (93° apart). The shortest Cu–Cu distance is 3.41 Å.", "The strongest bonds, judged by their lengths, form chains, and the shortest contact between those is Cu–Cl at 3.25 Å.", "Formation energy: −0.768 eV per atom, from fcc Cu (space group Fm-3m) and Cl₂ molecules.", "Magnetism: antiferromagnetic, with no net moment. Spins are opposed in half of the Cu–Cu pairs at 3.41 Å and in 3/4 at 4.10 Å. The moments within atomic spheres, whose radii are about 0.4 of each atom's shortest bond and so grow with it, are Cu ±0.47; Cl ±0.17 and 0.00 μB.", "This is the lowest state found from 14 collinear starts. On the structure relaxed from parallel spins, rougher runs with fewer k-points give the states these energies in meV per Cu, by the share of Cu–Cu pairs that are opposed: this order (half at 3.42 Å, 3/4 at 4.07 Å and 1/4 at 6.05 Å), −24; half at 3.42 Å, 1/4 at 4.07 Å and 3/4 at 6.05 Å, −19.6; half at 3.42 Å, 3/4 at 4.07 Å and 3/4 at 6.05 Å, −19.1; none at 3.42 Å, all at 4.07 Å and none at 6.05 Å, −9.2; parallel, 0; all at 3.42 Å, half at 4.07 Å and half at 6.05 Å, +2.4. With each relaxed and with the full k-points, this state lies 27 meV per Cu below parallel spins. The list leaves out further states, from −9.2 up.", "Band gap (vdW-DF2): 0.55 eV, indirect. The least direct gap is 0.57 eV. That is in the zone of the magnetic cell, which is 4 times as large as the crystal's primitive cell and folds its bands."]}, "run_times": {"this_calculation": ["VASP, vdW-DF2 single point, 23 runs: from 15 s (3 atoms, 120 k-points, light settings) to 2.4 min (12 atoms, 48 k-points, spin-polarised, light settings) on 16 vCPUs, summing to 19 min.", "The learned potential PET-OMat, finite-difference Hessian to precondition DFT's relaxation, 8 runs: from 5 s (3 atoms) to 9 s (6 atoms) on 4 vCPUs, summing to 59 s.", "VASP, vdW-DF2 relaxation, 8 runs (spin-polarised): from 2.4 min (3 atoms, 144 k-points, 5 steps) to 15 min (12 atoms, 36 k-points, 6 steps) on 16 vCPUs (AMD EPYC), summing to 58 min.", "VASP, vdW-DF2 single point with band energies (12 atoms, 96 k-points, bands at 373 k-points, spin-polarised): 13 min on 16 vCPUs (AMD EPYC).", "Together these used 24 vCPU-hours."]}}